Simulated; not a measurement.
{"material": "amorphous SiO₂/largely crystalline HfO₂ with an oxide layer of 50% Dy and 50% Zr, at 10.9×10¹⁴ cations/cm²", "family": "thinner and thicker dipole layers between amorphous silica and largely crystalline hafnia", "design": {"dopant": "Dy", "codopant": "Zr", "share": 50, "cations": 12}, "added_cations_1e14_per_cm2": {"Dy": 5.44, "Zr": 5.44}, "method": "Learned potentials made this structure. NEP89 quenched the two films, and PET-MAD relaxed them, and then, with every mass set to 25 u, melted the middle of the stack at 5000 K, held it at 3200 K for 4.5 ps, cooled it to 1400 K in 9 ps and then to 100 K, and relaxed it. r²SCAN in our DFT code at 500 eV (PAW, Γ point, dipole correction) then relaxed it for up to 12 steps, towards 0.12 eV/Å. Atoms tagged 0 stayed where the potentials put them, and those tagged 2 moved as one body. The undoped stacks' and crystalline oxides' values were calculated beforehand in our DFT code, with the same PAW files. A threshold shift is the vacuum step of a blank, which is the same stack with a layer of HfO₂, less this stack's. The learned potential is poor for open 4f shells, so it melted Y in place of Dy, and only the DFT relaxation tells the two apart. There Dy is trivalent, with its 4f electrons held in the core, so their levels are left out of the gap. The blank's layer has as many cations as this one. What HSE06 adds to the blank is taken from a blank with eight. No cell was tested for whether bonds still join the silica to the hafnia.", "check_against_measurements": "At this dose the method failed its check. With La, Al and Y, mean shifts from the blank were 0.37 V off, where predicting no shift gives 0.29, though the three came out in the measured order. From the stack with no layer, which wasn't the check's zero, they were 0.20 V off. The measured values were interpolated or scaled from other doses, and the other elements and quantities are unchecked at this one. Measured with Dy alone, in other stacks: about −0.25 V from a 1 nm cap, of which an unknown share reached the interface (Van Elshocht et al., Journal of Vacuum Science and Technology B 27, 209, 2009). No measured shift was compared for Zr.", "limits": "There is no silicon channel, gate metal or fixed charge, and the layer was put at the interface by hand. The potentials have no explicit long-range electrostatics. PET-MAD's energies favour large dipoles more than r²SCAN's do, so it probably exaggerates differences between layers. The slab's free faces can set its gap. The melt's height is fixed by an assumed volume for each oxide, which the added thickness mostly repeats.", "note": "This is one small glass. Its step scatters from glass to glass by 0.6 to 1.2 V, depending on the layer, so only the mean of many is a prediction. A state's shares are as our DFT code divides it among the atoms, and another division would give other shares.", "caution": "Some of these results are doubtful; see the notes after them.", "zero_of_the_shifts": "The blank only adds HfO₂ to HfO₂, which should shift nothing, yet its vacuum step lies 0.41 ± 0.05 V from that of the stack with no layer, for an unknown cause. So the zero of these shifts is unsure by about that much, and those from the blank were mostly more negative than the measured ones. This layer's mean shift is negative from the blank and positive from the stack with no layer, so the calculation doesn't show which way it moves a threshold.", "threshold_shift_of_all_cells_V": {"mean": -0.297, "standard_error": 0.068, "cells": 128, "mean_from_the_stack_with_no_layer": 0.113}, "r2SCAN": {"vacuum_step_hafnia_less_silica_eV": -1.245, "slab_gap_eV": 4.265, "highest_filled_state_shares": {"Si": 0.01, "O": 0.95, "Hf": 0.01, "Zr": 0.02, "Dy": 0.01}, "lowest_empty_state_shares": {"Si": 0.0, "O": 0.39, "Hf": 0.61, "Zr": 0.0, "Dy": 0.0}, "threshold_shift_V": -0.103, "largest_force_left_eV_per_angstrom": 0.088, "dopants": {"Dy": {"effective_coordination_number": 5.44, "oxygen_bond_angstrom": 2.277, "share_of_its_oxygens_on_Si": 0.26, "share_of_its_oxygens_on_Hf": 0.52}, "Zr": {"effective_coordination_number": 4.98, "oxygen_bond_angstrom": 2.064, "share_of_its_oxygens_on_Si": 0.39, "share_of_its_oxygens_on_Hf": 0.22}}, "Si_O_Si_bridges": 42, "oxygens_on_one_Si": 12, "O_O_bonds": 0}, "structure_from_the_learned_potentials": {"cell_angstrom": [10.5, 10.5, 31.0], "elements": "Si O Si Si Si O O O O Si O O Si O O O O O Si O O Si O O Si Si O Si O Si O O O O Si O O Si O Si O O O Si Si O Si Si Si O Si O O O Si O O O O O O O O Si O O O O O Si O O O Hf Hf Hf Hf Hf Hf O Hf O Hf O O O O O Hf Hf O O O O Hf O O O Hf O O O O O Hf O O O O Hf Hf Hf Hf O O O O O O O O Hf O Hf O O O Hf O O O O Hf O O O O Hf O Hf O O Hf O O O O O O Zr O Dy O O Dy Dy O O Zr O Dy Zr O Dy Zr O Zr O O O O O Zr O O O Dy", "tags": "111101100011101111100011001001100010010001111001001111000110010000110111121221211111212122211222211112121211212212112211112112211122112222221222111111111111111111111111111111111", "positions_angstrom": [[1.502, 9.28, 12.197], [0.99, 2.872, 10.015], [9.442, 7.396, 12.399], [2.284, 7.394, 9.842], [8.864, 7.868, 6.604], [4.204, 2.524, 12.694], [1.719, 6.214, 10.902], [5.533, 2.681, 6.941], [7.373, 4.471, 6.301], [2.384, 2.802, 9.157], [4.863, 7.235, 11.635], [9.191, 4.037, 10.51], [5.426, 5.723, 11.84], [10.433, 10.126, 8.832], [4.418, 9.658, 10.424], [9.126, 1.438, 10.047], [8.868, 7.731, 10.889], [3.284, 1.671, 9.927], [7.845, 7.476, 9.637], [9.747, 3.645, 5.652], [7.304, 3.575, 8.745], [9.928, 2.061, 6.033], [6.909, 5.532, 12.415], [0.762, 0.22, 12.276], [4.35, 5.27, 9.061], [6.373, 3.944, 7.452], [2.099, 8.729, 10.755], [0.784, 9.171, 7.82], [3.167, 4.187, 8.942], [1.264, 5.64, 12.377], [5.313, 6.38, 21.9], [6.188, 0.344, 5.923], [8.029, 0.079, 7.768], [1.421, 7.861, 8.506], [3.425, 3.809, 13.288], [2.064, 2.247, 7.694], [4.922, 0.519, 8.275], [5.647, 1.725, 12.475], [10.311, 8.581, 6.683], [8.949, 4.845, 6.434], [3.718, 6.763, 9.141], [1.809, 6.296, 13.763], [0.766, 7.686, 15.686], [8.431, 4.602, 9.234], [4.565, 0.675, 9.862], [1.906, 10.106, 7.137], [2.13, 1.106, 6.56], [10.034, 2.639, 10.692], [5.07, 1.144, 6.775], [5.334, 5.141, 7.793], [5.498, 8.614, 11.032], [8.457, 7.675, 13.653], [5.662, 1.292, 10.906], [7.614, 5.891, 9.672], [7.746, 10.481, 6.162], [3.649, 1.097, 5.977], [9.071, 6.394, 5.929], [5.087, 4.914, 10.478], [3.476, 3.619, 14.909], [9.815, 1.931, 7.662], [0.899, 1.515, 5.562], [2.674, 9.215, 13.28], [9.45, 4.824, 7.991], [9.256, 0.728, 8.6], [8.181, 7.773, 8.089], [7.981, 8.925, 5.722], [4.452, 5.119, 13.081], [9.891, 2.628, 12.296], [8.751, 1.072, 5.445], [1.542, 6.284, 15.397], [6.45, 8.23, 9.785], [2.006, 4.149, 12.531], [1.858, 1.232, 21.859], [7.099, 9.223, 25.126], [5.266, 7.782, 20.016], [8.849, 6.639, 24.027], [5.347, 1.388, 24.024], [3.738, 5.004, 21.255], [5.347, 6.637, 24.028], [2.036, 3.912, 21.567], [7.12, 5.251, 21.432], [9.455, 9.942, 17.478], [3.762, 10.29, 18.187], [6.994, 1.348, 19.711], [1.846, 0.018, 25.495], [7.696, 9.205, 20.01], [0.102, 5.231, 23.548], [10.445, 8.832, 20.289], [0.098, 9.226, 25.127], [1.847, 6.638, 24.031], [0.094, 10.48, 23.542], [1.877, 6.407, 21.91], [0.341, 3.698, 19.767], [3.596, 10.475, 23.54], [0.098, 3.974, 25.128], [7.099, 2.501, 23.737], [1.845, 2.824, 25.552], [3.462, 1.009, 19.855], [8.898, 7.535, 19.854], [5.7, 0.689, 13.744], [1.935, 9.778, 17.62], [8.849, 8.075, 25.554], [10.063, 5.762, 12.503], [5.347, 0.016, 25.497], [6.964, 0.13, 21.336], [0.099, 7.756, 23.736], [2.023, 2.208, 17.849], [8.741, 4.038, 21.281], [8.846, 0.017, 25.501], [3.629, 10.336, 21.477], [8.849, 1.388, 24.026], [3.598, 9.224, 25.125], [1.774, 7.734, 20.432], [1.848, 8.078, 25.555], [5.398, 9.173, 21.423], [5.604, 4.019, 20.804], [7.1, 10.474, 23.541], [3.597, 7.75, 23.739], [1.884, 9.185, 21.833], [7.398, 3.68, 18.37], [6.97, 6.566, 19.87], [5.535, 3.082, 18.862], [0.097, 2.508, 23.734], [0.238, 10.462, 21.417], [7.461, 8.917, 16.083], [7.099, 7.75, 23.738], [8.845, 5.266, 25.498], [1.956, 2.471, 20.04], [8.99, 7.21, 17.89], [8.851, 6.556, 21.792], [5.348, 2.824, 25.551], [3.594, 5.223, 23.545], [0.176, 4.977, 21.33], [5.286, 1.138, 21.945], [7.095, 5.224, 23.543], [3.597, 2.501, 23.737], [5.346, 5.265, 25.501], [3.596, 3.972, 25.128], [8.849, 2.825, 25.554], [1.845, 1.39, 24.023], [3.492, 3.814, 19.409], [5.348, 8.075, 25.551], [7.098, 3.972, 25.126], [1.848, 5.267, 25.507], [7.235, 4.575, 15.025], [5.093, 1.372, 17.895], [0.313, 8.202, 12.553], [3.374, 8.958, 19.846], [4.953, 3.971, 17.064], [0.589, 0.792, 17.328], [9.178, 2.902, 14.635], [4.938, 1.783, 15.638], [8.616, 10.399, 13.982], [3.592, 6.51, 19.904], [2.688, 4.172, 17.16], [5.26, 5.681, 15.187], [0.948, 4.986, 16.096], [4.138, 10.361, 16.127], [8.222, 4.056, 13.191], [6.443, 9.207, 12.158], [7.147, 10.334, 17.806], [10.108, 1.092, 13.734], [5.405, 9.0, 18.373], [3.328, 8.646, 15.135], [9.365, 8.321, 16.37], [5.36, 7.785, 14.691], [8.153, 3.168, 16.404], [0.696, 0.822, 15.368], [0.347, 1.06, 19.719], [6.9, 2.745, 12.665], [8.879, 0.905, 21.783], [0.256, 6.388, 19.895], [6.969, 9.198, 14.047], [9.55, 2.249, 17.522], [7.055, 1.581, 16.24], [3.126, 6.414, 15.969], [8.97, 2.517, 19.669]]}, "structure_after_r2SCAN": {"cell_angstrom": [10.5, 10.5, 31.0], "elements": "Si O Si Si Si O O O O Si O O Si O O O O O Si O O Si O O Si Si O Si O Si O O O O Si O O Si O Si O O O Si Si O Si Si Si O Si O O O Si O O O O O O O O Si O O O O O Si O O O Hf Hf Hf Hf Hf Hf O Hf O Hf O O O O O Hf Hf O O O O Hf O O O Hf O O O O O Hf O O O O Hf Hf Hf Hf O O O O O O O O Hf O Hf O O O Hf O O O O Hf O O O O Hf O Hf O O Hf O O O O O O Zr O Dy O O Dy Dy O O Zr O Dy Zr O Dy Zr O Zr O O O O O Zr O O O Dy", "tags": "111101100011101111100011001001100010010001111001001111000110010000110111121221211111212122211222211112121211212212112211112112211122112222221222111111111111111111111111111111111", "positions_angstrom": [[1.708, 9.428, 12.076], [0.979, 2.93, 9.938], [9.599, 7.579, 12.35], [2.339, 7.44, 9.795], [8.864, 7.868, 6.604], [4.475, 2.72, 12.691], [1.741, 6.273, 10.807], [5.533, 2.681, 6.941], [7.373, 4.471, 6.301], [2.384, 2.802, 9.157], [4.946, 7.395, 11.625], [9.199, 4.099, 10.487], [5.536, 5.888, 11.783], [10.433, 10.126, 8.832], [4.578, 9.849, 10.568], [9.107, 1.469, 10.029], [8.943, 7.781, 10.852], [3.303, 1.71, 9.948], [7.876, 7.515, 9.641], [9.747, 3.645, 5.652], [7.304, 3.575, 8.745], [9.928, 2.061, 6.033], [7.021, 5.823, 12.367], [1.014, 0.394, 12.107], [4.35, 5.27, 9.061], [6.373, 3.944, 7.452], [2.287, 8.807, 10.656], [0.784, 9.171, 7.82], [3.167, 4.187, 8.942], [1.401, 5.739, 12.298], [5.851, 7.047, 21.468], [6.188, 0.344, 5.923], [8.029, 0.079, 7.768], [1.421, 7.861, 8.506], [3.608, 3.99, 13.244], [2.064, 2.247, 7.694], [4.922, 0.519, 8.275], [5.921, 2.01, 12.263], [10.311, 8.581, 6.683], [8.949, 4.845, 6.434], [3.718, 6.763, 9.141], [1.993, 6.503, 13.569], [1.228, 8.163, 15.408], [8.408, 4.639, 9.215], [4.639, 0.791, 9.854], [1.906, 10.106, 7.137], [2.13, 1.106, 6.56], [10.04, 2.682, 10.596], [5.07, 1.144, 6.775], [5.334, 5.141, 7.793], [5.653, 8.75, 11.056], [8.732, 7.904, 13.68], [5.802, 1.557, 10.715], [7.612, 5.93, 9.67], [7.746, 10.481, 6.162], [3.649, 1.097, 5.977], [9.071, 6.394, 5.929], [5.121, 5.004, 10.483], [3.611, 3.758, 14.836], [9.815, 1.931, 7.662], [0.899, 1.515, 5.562], [2.883, 9.388, 13.151], [9.45, 4.824, 7.991], [9.256, 0.728, 8.6], [8.181, 7.773, 8.089], [7.981, 8.925, 5.722], [4.622, 5.299, 13.065], [10.027, 2.722, 12.178], [8.751, 1.072, 5.445], [1.889, 6.692, 15.194], [6.491, 8.294, 9.754], [2.183, 4.268, 12.469], [2.371, 1.851, 21.467], [7.648, 9.904, 24.696], [5.802, 8.39, 19.624], [9.398, 7.319, 23.597], [5.895, 2.068, 23.594], [4.261, 5.643, 20.842], [5.896, 7.317, 23.598], [2.559, 4.553, 21.183], [7.674, 5.92, 21.006], [9.969, 10.366, 17.026], [4.304, 10.899, 17.838], [7.449, 1.965, 19.314], [2.394, 0.698, 25.065], [8.315, 9.865, 19.596], [0.651, 5.911, 23.118], [10.996, 9.433, 19.856], [0.647, 9.906, 24.697], [2.396, 7.318, 23.601], [0.643, 11.16, 23.112], [2.425, 7.058, 21.469], [0.862, 4.272, 19.383], [4.144, 11.155, 23.11], [0.647, 4.654, 24.698], [7.647, 3.181, 23.306], [2.394, 3.504, 25.122], [3.993, 1.606, 19.507], [9.459, 8.143, 19.35], [6.143, 0.952, 13.491], [2.487, 10.19, 17.307], [9.398, 8.755, 25.124], [10.196, 5.911, 12.455], [5.896, 0.696, 25.067], [7.502, 0.75, 20.924], [0.647, 8.436, 23.306], [2.509, 2.658, 17.543], [9.28, 4.698, 20.891], [9.394, 0.697, 25.071], [4.197, 10.932, 21.088], [9.398, 2.068, 23.596], [4.147, 9.904, 24.695], [2.311, 8.365, 19.978], [2.396, 8.758, 25.125], [5.974, 9.792, 21.031], [6.141, 4.689, 20.399], [7.648, 11.154, 23.111], [4.146, 8.43, 23.309], [2.423, 9.801, 21.409], [7.935, 4.265, 18.054], [7.518, 7.22, 19.436], [6.043, 3.71, 18.494], [0.646, 3.188, 23.304], [0.774, 11.036, 21.023], [7.751, 9.339, 15.932], [7.647, 8.431, 23.307], [9.393, 5.946, 25.068], [2.473, 3.051, 19.697], [9.483, 7.711, 17.426], [9.393, 7.219, 21.347], [5.896, 3.504, 25.121], [4.142, 5.903, 23.115], [0.716, 5.617, 20.904], [5.829, 1.773, 21.529], [7.644, 5.905, 23.113], [4.145, 3.181, 23.307], [5.894, 5.945, 25.071], [4.145, 4.652, 24.698], [9.398, 3.505, 25.124], [2.394, 2.07, 23.593], [4.004, 4.374, 19.052], [5.897, 8.755, 25.121], [7.646, 4.652, 24.696], [2.396, 5.947, 25.077], [7.673, 4.932, 14.776], [5.474, 2.059, 17.5], [0.466, 8.393, 12.395], [3.953, 9.548, 19.49], [5.448, 4.675, 16.72], [1.089, 1.213, 17.076], [9.628, 3.274, 14.414], [5.382, 2.257, 15.296], [9.157, 10.5, 14.079], [4.148, 7.099, 19.446], [3.129, 4.647, 16.875], [5.75, 6.155, 14.948], [1.289, 5.463, 15.997], [4.596, 10.869, 15.794], [8.532, 4.318, 12.989], [6.745, 9.297, 12.064], [7.786, 10.922, 17.486], [10.502, 1.321, 13.629], [5.967, 9.696, 18.058], [3.528, 9.122, 15.089], [9.714, 8.805, 15.828], [5.657, 8.287, 14.577], [8.646, 3.64, 16.156], [1.286, 1.232, 15.107], [0.875, 1.618, 19.349], [7.12, 3.066, 12.442], [9.418, 1.569, 21.348], [0.809, 6.988, 19.445], [7.161, 9.589, 13.972], [9.96, 2.576, 17.261], [7.5, 2.092, 15.935], [3.498, 6.8, 15.655], [9.484, 3.084, 19.38]]}, "notes_on_the_results": {"known_limit": "Where our DFT code holds a lanthanide's 4f shell in the core, it uses pslibrary's PAW files with an added f projector. That projector was set by agreement with VASP, so a repeat in VASP isn't wholly independent. "}, "run_times": ["melt and quench of 2 cells with the learned potential PET-MAD, 64 runs (177 atoms): 2,281 to 5,021 s each on 4 vCPUs (AMD EPYC, Intel Xeon).", "r²SCAN relaxation in our DFT code, 128 runs (177 atoms): 111 to 1,542 s each on 16 vCPUs (AMD EPYC, Intel Xeon).", "HSE06 single point in our DFT code, 4 runs (177 atoms): 526 to 774 s each on 16 vCPUs (AMD EPYC)."]}